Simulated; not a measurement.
{"formula": "TiV2AuN", "space_group": "P4/mmm", "property": "electric field gradients and quadrupole couplings", "method": {"name": "r²SCAN", "program": "dft", "known_error": "These runs use the DFT code's usual PAW data, as the ground state did."}, "notes": ["The gradients are for atoms at rest. Vzz is the tensor's principal value of largest size. A coupling is the size of eQVzz/h, for the isotope's tabulated quadrupole moment Q (Stone, IAEA, INDC(NDS)-0833, 2021).", "Spin–orbit coupling is left out, which can move the gradients at and beside Au. In our tests it moved some heavy elements' by next to nothing, and Bi's in Bi₂Se₃ by over half.", "The gradients are those of the magnetic state, whose order, uneven filling of the orbitals or slight distortion can give a site a gradient or an asymmetry that the structure's symmetry forbids. Where it makes a site's atoms differ, the largest is given. An NQR line leaves out the hyperfine field of that order, which would split it.", "The remaining notes are on the crystal's structure and ground state.", "r²SCAN can give a metal moments that are too large, or that the real one lacks, and can choose the wrong order."], "caution": "Some of these results are doubtful; see the notes after them.", "structure": {"cell": {"a": 3.996, "c": 4.12}, "sites": [["Ti", "1a", 0, 0, 0], ["V", "2e", 0, 0.5, 0.5], ["Au", "1c", 0.5, 0.5, 0], ["N", "1b", 0, 0, 0.5]], "relaxed_in": "r²SCAN", "starting_structure": "a calculated one from the Alexandria database"}, "values": {"sites": {"Ti": {"Vzz_1e21_V_per_m2": -7.07, "asymmetry": 0.11, "isotope": "49Ti", "quadrupole_coupling_size_MHz": 42.2, "highest_NQR_line_MHz": 9.03}, "V": {"Vzz_1e21_V_per_m2": -6.13, "asymmetry": 0.28, "isotope": "51V", "quadrupole_coupling_size_MHz": 7.7, "highest_NQR_line_MHz": 1.64}, "Au": {"Vzz_1e21_V_per_m2": 1.73, "asymmetry": 0.22, "Vzz_axis": "at right angles to c (towards a neighbouring Ti)", "isotope": "197Au", "quadrupole_coupling_size_MHz": 22.8, "highest_NQR_line_MHz": 11.5}, "N": {"Vzz_1e21_V_per_m2": -0.27, "asymmetry": 0.16, "isotope": "14N", "quadrupole_coupling_size_MHz": 0.136, "highest_NQR_line_MHz": 0.107}}}, "ground_state": {"method": "r²SCAN", "program": "dft", "energy_above_hull_meV_per_atom": 0, "magnetic_order": "antiferromagnetic"}, "notes_on_the_results": {"notes": ["At Au, a coarser mesh of k-points changes the gradient by 9%.", "By Löwdin's projections in the DFT code, Au's d orbitals hold 9.52 electrons, and dxy + dx²−y² − (dxz + dyz)/2 − dz² is +0.01, with z along the axis of Vzz. These counts move charge from anions to cations, so they compare only between sites with like neighbours, and to about 0.03 electron. A positive imbalance makes Vzz more positive, but uneven p orbitals, which aren't counted, often outweigh it.", "The gradient at Au is less sure than the known error says. Those of linear gold(I) were 11 to 38% too small, and those of square-planar gold(III) up to 1.9 mm/s off, most of all where the measured one is near zero.", "At Ti, V and N, a coarser mesh of k-points may change the gradient by up to a quarter, or by 0.04 × 10²¹ V/m² where it is small.", "The remaining notes are on the crystal's structure and ground state.", "In its magnetic order, a distortion strains the crystal by up to 0.8%, which is averaged out in the structure that is given."]}, "run_times": {"this_property": ["r²SCAN single point with electric field gradients (10 atoms, 2,970 k-points, spin-polarised): 3.4 min on 16 vCPUs (Intel Xeon).", "r²SCAN single point with electric field gradients on a coarser k-mesh as a check (10 atoms, 1,408 k-points, spin-polarised): 70 s on 16 vCPUs (Intel Xeon).", "r²SCAN single point (10 atoms, 686 k-points, spin-polarised): 44 s on 16 vCPUs (AMD EPYC).", "Together these used 84 vCPU-minutes."]}}